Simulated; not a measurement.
{"formula": "CaCrNiAs2", "space_group": "I-4m2", "property": "surface energy and work function", "of": {"face": "(1 0 1)", "terminations": ["As, with Ni at 0.43 Å beneath it as cut", "As, with Cr at 0.43 Å beneath it as cut"]}, "method": {"name": "r²SCAN on a slab", "program": "dft", "known_error": "In our r²SCAN tests on four faces of Fe and Ni, work functions were 0.25 to 1.0 eV too low, and Fe's mean surface energy matched measurement; other magnets' are untested."}, "notes": ["The slab was started in the crystal's magnetic order, and no other was tried at the face.", "The surface stress is rough: in our test on one face of a metal, it went from 0.8 to 1.9 N/m with the mesh and the thickness.", "The moments are sizes, for each element's outermost atoms, however deep those lie. Each is within a sphere whose radius is about 0.4 of its atom's shortest bond, so a change in that bond at the face changes the value by that alone.", "The cut breaks 16.2 Ca–As (3.18 Å), 8.1 Cr–Ni (2.75 Å), 4.1 Cr–As (2.40 Å) and 4.1 Ni–As (2.40 Å) bonds per nm², for the two new faces together.", "The slab's two sides differ, so its energy and stress are their means, and any pair of numbers is in the order of the terminations.", "The slab is bare and stoichiometric. A learned potential (PET-OMat) chose its cut and starting positions, from which r²SCAN relaxed it, with its middle held. A reconstruction may have been missed, and no other thickness was tried.", "The remaining notes are on the crystal's structure and ground state.", "r²SCAN puts the magnetic metals Cr, Fe and Co too low in energy beside many of their compounds, so one that has been made can seem unstable, most of all where that element is among its competing phases.", "r²SCAN can give a metal moments that are too large, or that the real one lacks, and can choose the wrong order."], "structure": {"cell": {"a": 3.884, "c": 12.092}, "sites": [["Ca", "2a", 0, 0, 0], ["Cr", "2c", 0, 0.5, 0.25], ["Ni", "2d", 0, 0.5, 0.75], ["As", "4e", 0, 0, 0.3673]], "relaxed_in": "r²SCAN", "starting_structure": "a calculated one from the Alexandria database", "slab": {"atoms": 15, "thickness_A": 11.1, "surface_cell": {"a": 3.88, "b": 6.64, "gamma": 107.0}}}, "values": {"mean_surface_energy_J_per_m2": 0.91, "work_function_eV": [4.83, 4.49], "mean_tensile_surface_stress_averaged_over_directions_N_per_m": 0.4, "outer_atoms_move_out_from_slab_middle_A": [{"As": 0.04}, {"As": 0.01}], "moment_within_spheres_of_topmost_atoms_μB": [{"Ni": 0.11, "Cr": 2.49}, {"Ni": 0.58, "Cr": 3.18}], "their_moment_within_spheres_in_the_crystal_μB": [{"Ni": 0.56, "Cr": 2.61}, {"Ni": 0.56, "Cr": 2.61}]}, "ground_state": {"method": "r²SCAN", "program": "dft", "energy_above_hull_meV_per_atom": 38, "magnetic_order": "ferrimagnetic"}, "run_times": {"this_property": ["The learned potential PET-OMat, first guess at the structure, which DFT may not use (5 atoms): 10 s on 4 vCPUs (AMD EPYC).", "The learned potential PET-OMat, screening and relaxations of candidate slabs, 3 runs (at most 96 atoms): from 26 s (1 face) to 2.6 min (13 faces) on 16 vCPUs (AMD EPYC), summing to 3.7 min.", "r²SCAN relaxation in a fixed cell, 3 runs (spin-polarised, cell with vacuum): from 36 s (20 atoms, 49 k-points, 4 steps) to 3.5 min (20 atoms, 50 k-points, 5 steps) on 16 vCPUs, summing to 5.0 min.", "r²SCAN single point, 6 runs (spin-polarised): from 30 s (20 atoms, 100 k-points, cell with vacuum) to 1.7 min (20 atoms, 98 k-points, cell with vacuum) on 16 vCPUs, summing to 6.0 min.", "Together these used 3.9 vCPU-hours.", "These runs were for 3 cuts of its faces together."]}}